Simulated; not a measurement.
{"formula": "C30H24Cl6N4O8Zn2", "space_group": "P-1", "property": "band gap under pressure", "method": {"name": "r²SCAN+rVV10, from cells of slightly less and more volume with the shape and atoms relaxed, at 0 K", "program": "dft", "known_error": "In our tests of r²SCAN on nine mostly stiff crystals without moments, the gap's dE/d ln V was on average 1.0 eV from the measured one and its dE/dP 7 meV per GPa, though a soft crystal's error per GPa can be many times that."}, "notes": ["Its molecules, chains or layers are only weakly bound to one another, so the modulus, and any slope per GPa, is rough.", "The remaining notes are on the crystal's structure and ground state.", "The gap in r²SCAN+rVV10 is typically 20 to 30% too narrow, by our tests."], "caution": "Some of these results are doubtful; see the notes after them.", "structure": {"cell": {"a": 8.113, "b": 10.37, "c": 10.934, "alpha": 70.48, "beta": 78.1, "gamma": 72.79}, "sites": [["N", "2i", 0.1811, 0.3904, 0.0478], ["N", "2i", 0.2666, 0.7424, 0.5568], ["H", "2i", 0.0336, 0.2468, 0.0768], ["H", "2i", 0.0761, 0.9015, 0.4605], ["H", "2i", 0.1777, 0.4787, 0.1903], ["H", "2i", 0.0784, 0.3457, 0.9105], ["H", "2i", 0.2446, 0.2078, -0.0114], ["H", "2i", 0.2254, 0.089, 0.4195], ["H", "2i", 0.2259, 0.5429, 0.8704], ["H", "2i", 0.3218, 0.5424, 0.0029], ["H", "2i", 0.3522, 0.2331, 0.3938], ["H", "2i", 0.412, 0.4084, 0.9225], ["H", "2i", 0.3624, 0.9754, 0.1425], ["H", "2i", 0.4747, 0.595, 0.6422], ["Zn", "2i", 0.1183, 0.5978, 0.5945], ["C", "2i", 0.0663, 0.3231, 0.6227], ["C", "2i", 0.1298, 0.4018, 0.1677], ["C", "2i", 0.1306, 0.2915, 0.0038], ["C", "2i", 0.2165, 0.2381, 0.6978], ["C", "2i", 0.2014, 0.8778, 0.4938], ["C", "2i", 0.2402, 0.0942, 0.7621], ["C", "2i", 0.288, 0.9817, 0.4696], ["C", "2i", 0.2919, 0.4759, 0.9557], ["C", "2i", 0.3421, 0.3112, 0.6942], ["C", "2i", 0.3908, 0.0171, 0.8207], ["C", "2i", 0.4244, 0.7063, 0.5956], ["C", "2i", 0.4516, 0.9463, 0.5114], ["C", "2i", 0.4953, 0.227, 0.7519], ["C", "2i", 0.4803, 0.196, 0.4254], ["C", "2i", 0.5192, 0.0842, 0.8139], ["O", "2i", 0.0317, 0.3336, 0.2503], ["O", "2i", 0.0193, 0.5614, 0.3573], ["O", "2i", 0.0391, 0.2767, 0.5376], ["O", "2i", 0.3247, 0.4448, 0.64], ["Cl", "2i", 0.0788, 0.0104, 0.7757], ["Cl", "2i", 0.3433, 0.6906, 0.258], ["Cl", "2i", 0.4233, 0.8382, 0.9005]], "relaxed_in": "r²SCAN+rVV10", "starting_structure": "a measured one from the Crystallography Open Database"}, "values": {"gap_slope_with_pressure_meV_per_GPa": 28.6, "gap_slope_with_log_volume_eV": -0.35, "least_direct_gap_slope_with_log_volume_eV": -0.36, "hydrostatic_bulk_modulus_GPa": 12.2}, "ground_state": {"method": "r²SCAN+rVV10", "program": "dft", "energy_above_hull_meV_per_atom": 296, "band_gap_eV": 2.13, "magnetic_order": "none"}, "notes_on_the_results": {"notes": ["With 2% less and more volume (steps of 0.02 in ln V), and the shape and atoms relaxed, the pressure changes by +0.27 and −0.22 GPa, which is a bulk modulus of 12.2 GPa. Each 1% of volume changes a by 0.32%, b by 0.28% and c by 0.14%, and the angles too.", "The r²SCAN+rVV10 gap changes by +8 meV when squeezed and by −6 meV when stretched, so dE/d ln V is −0.35 eV and dE/dP is 28.6 meV per GPa.", "The least direct gap changes by +8 meV when squeezed and by −7 meV when stretched, so its dE/d ln V is −0.36 eV and its dE/dP is 29.8 meV per GPa.", "A slope of under 1 eV in the volume is within the method's error, so even its sign is unsure.", "The remaining notes are on the crystal's structure and ground state.", "Its volume ends 7% smaller than in the measured structure from which it began. The calculation leaves out thermal and zero-point expansion."]}, "run_times": {"this_property": ["r²SCAN+rVV10 relaxation in a fixed cell, 11 runs (74 atoms, 60 k-points): from 52 s (1 step) to 6.8 min (11 steps) on 16 vCPUs (Intel Xeon), summing to 37 min.", "r²SCAN+rVV10 single point with band energies, 3 runs (74 atoms, 12 k-points): from 15 s (bands at 30 k-points) to 24 s (bands at 54 k-points) on 16 vCPUs (Intel Xeon), summing to 61 s.", "Together these used 10 vCPU-hours."]}}